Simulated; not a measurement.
{"formula": "Rb2Bi2O5", "space_group": "P1", "property": "effective masses", "method": {"name": "r²SCAN without spin–orbit coupling or phonons, as the bare bands' conductivity masses, averaged over each edge's carriers at 300 K", "program": "The DFT code and BoltzTraP2 26.3.1", "known_error": "We have no test on bands as narrow as its holes', whose masses depend strongly on the functional, and whose real carriers often hop as small polarons, while in our tests the electrons' masses of 12 semiconductors were 8% off HSE06's."}, "notes": ["A carrier's mass is the harmonic mean over directions.", "The distance to the next band is the least at one k-point, among the states within 0.1 eV of the edge.", "Coordinates of k are in the reciprocal axes of the conventional cell.", "The remaining notes are on the crystal's structure and ground state.", "The gap in r²SCAN is typically 20 to 30% too narrow, by our tests."], "caution": "The crystal's structure or ground state is in some doubt; see the notes after the results.", "structure": {"cell": {"a": 5.882, "b": 6.257, "c": 6.439, "alpha": 67.3, "beta": 67.89, "gamma": 61.91}, "sites": [["Rb", "1a", 0, 0, 0], ["Rb", "1a", 0.2567, 0.2598, 0.2451], ["Bi", "1a", 0.421, 0.5262, 0.5961], ["Bi", "1a", 0.7583, 0.7713, 0.6997], ["O", "1a", 0.0479, 0.4684, 0.8471], ["O", "1a", 0.0899, 0.8749, 0.503], ["O", "1a", 0.4812, 0.5841, 0.8688], ["O", "1a", 0.5455, 0.0631, 0.8396], ["O", "1a", 0.6927, 0.7653, 0.413]], "relaxed_in": "r²SCAN", "starting_structure": "a calculated one from the Open Quantum Materials Database"}, "values": {"electron_mass_mₑ": 1.9, "electron_masses_by_direction_mₑ": {"at 16° from [1−10]": 1.1, "at 19° from b": 2.2, "at 5° from the normal to the ab plane": 4.4}, "electron_density_of_states_mass_mₑ": 2.0, "effective_density_of_conduction_states_at_300_K_per_cm3": 7.3e+19, "conduction_bottom_at": "Γ", "distance_to_the_next_conduction_band_eV": 1.78, "hole_mass_mₑ": 11, "hole_masses_by_direction_mₑ": {"at 6° from [1−10]": 6.3, "at 15° from [110]": 12, "at 11° from the normal to the ab plane": 30}, "hole_density_of_states_mass_mₑ": 17, "effective_density_of_valence_states_at_300_K_per_cm3": 1.7e+21, "valence_top_at": "near k = (0.41, 0.69, 0.16)", "distance_to_the_next_valence_band_eV": 0.37}, "ground_state": {"method": "r²SCAN", "program": "dft", "energy_above_hull_meV_per_atom": 29, "magnetic_order": "none"}, "notes_on_the_results": {"notes": ["The remaining notes are on the crystal's structure and ground state.", "Learned potentials relaxed some other structures of this formula and put them higher, and DFT didn't calculate them, so one may still be lower."]}, "run_times": {"this_property": ["r²SCAN single point with band energies, 5 runs (9 atoms, 48 k-points): from 7 s (bands at 302 k-points) to 25 s (bands at 320 k-points) on 16 vCPUs, summing to 75 s.", "r²SCAN single point with band energies (9 atoms, 48 k-points, bands at 1 k-point): 14 s on 4 vCPUs (Intel Xeon).", "BoltzTraP2, band interpolation and Boltzmann transport (9 atoms, 3 bands, 595 irreducible k-points): 13 s on 4 vCPUs (AMD EPYC).", "Together these used 22 vCPU-minutes."]}}